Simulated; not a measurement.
{"formula": "Ag14Sn2Se9", "space_group": "P-1", "property": "electric field gradients and quadrupole couplings", "method": {"name": "r²SCAN", "program": "dft", "known_error": "In our tests on 74 crystals, 83 quadrupole couplings of various elements lay typically 10% from the measured ones, and within 25% four times in five, though small ones can be far off."}, "notes": ["The gradients are for atoms at rest. Vzz is the tensor's principal value of largest size. A site's number counts its element's sites in the structure's order.", "Spin–orbit coupling is left out, which can move the gradients at and beside Sn. In our tests it moved some heavy elements' by next to nothing, and Bi's in Bi₂Se₃ by over half.", "The remaining notes are on the crystal's structure and ground state.", "r²SCAN puts Cu's and Ag's filled d levels too high, so such a compound's gap is typically 0.6 to 1.1 eV too narrow, and can close."], "caution": "Some of these results are doubtful; see the notes after them.", "structure": {"cell": {"a": 7.392, "b": 8.522, "c": 10.121, "alpha": 86.96, "beta": 86.26, "gamma": 66.87}, "sites": [["Ag", "2i", 0.0114, 0.6169, 0.592], ["Ag", "2i", 0.0259, 0.8793, 0.7537], ["Ag", "2i", 0.062, 0.6619, 0.0364], ["Ag", "2i", 0.1766, 0.8452, 0.4353], ["Ag", "2i", 0.2956, 0.0207, 0.6425], ["Ag", "2i", 0.3201, 0.0813, 0.0808], ["Ag", "2i", 0.3693, 0.782, 0.904], ["Sn", "2i", 0.3886, 0.3343, 0.6925], ["Se", "1a", 0, 0, 0], ["Se", "2i", 0.0022, 0.3218, 0.6907], ["Se", "2i", 0.3087, 0.0867, 0.348], ["Se", "2i", 0.3221, 0.3631, 0.958], ["Se", "2i", 0.3673, 0.6674, 0.6558]], "relaxed_in": "r²SCAN", "starting_structure": "a calculated one from the Alexandria database"}, "values": {"sites": {"Ag1": {"Vzz_1e21_V_per_m2": -3.61, "asymmetry": 0.63, "Vzz_axis": "at 21° to its shortest bond (to Se)"}, "Ag2": {"Vzz_1e21_V_per_m2": 10.9, "asymmetry": 0.37, "Vzz_axis": "at 87° to its shortest bond (to Se)"}, "Ag3": {"Vzz_1e21_V_per_m2": -5.29, "asymmetry": 0.46, "Vzz_axis": "towards a neighbouring Se"}, "Ag4": {"Vzz_1e21_V_per_m2": 10.9, "asymmetry": 0.36, "Vzz_axis": "at 85° to its shortest bond (to Se)"}, "Ag5": {"Vzz_1e21_V_per_m2": -6.51, "asymmetry": 0.43, "Vzz_axis": "towards a neighbouring Se"}, "Ag6": {"Vzz_1e21_V_per_m2": 8.17, "asymmetry": 0.81, "Vzz_axis": "at 74° to its shortest bond (to Se)"}, "Ag7": {"Vzz_1e21_V_per_m2": 10.1, "asymmetry": 0.74, "Vzz_axis": "at 85° to its shortest bond (to Se)"}, "Sn": {"Vzz_1e21_V_per_m2": -9.88, "asymmetry": 0.76}, "Se1": {"Vzz_1e21_V_per_m2": -17.1, "asymmetry": 0.73}, "Se2": {"Vzz_1e21_V_per_m2": 7.05, "asymmetry": 0.68}, "Se3": {"Vzz_1e21_V_per_m2": 8.52, "asymmetry": 0.88}, "Se4": {"Vzz_1e21_V_per_m2": -13.6, "asymmetry": 0.38}, "Se5": {"Vzz_1e21_V_per_m2": 12.6, "asymmetry": 0.68}}}, "ground_state": {"method": "r²SCAN", "program": "dft", "energy_above_hull_meV_per_atom": 86, "magnetic_order": "none"}, "notes_on_the_results": {"notes": ["By Löwdin's projections, Ag2's d orbitals hold 9.87 electrons, and dxy + dx²−y² − (dxz + dyz)/2 − dz² is −0.02, with z along the axis of Vzz; Ag4's d orbitals hold 9.88 electrons, and dxy + dx²−y² − (dxz + dyz)/2 − dz² is 0.00, with z along the axis of Vzz; Ag7's d orbitals hold 9.89 electrons, and dxy + dx²−y² − (dxz + dyz)/2 − dz² is −0.01, with z along the axis of Vzz. These counts move charge from anions to cations, so they compare only between sites with like neighbours, and to about 0.03 electron. A positive imbalance makes Vzz more positive, but uneven p orbitals, which aren't counted, often outweigh it.", "Where the asymmetry is near 1, Vzz's sign and axis say little.", "The remaining notes are on the crystal's structure and ground state.", "Started from a learned potential's guess instead, DFT relaxes the crystal into another form, with space group P-1 and 23.31 Å³ per atom, which is 6 meV per atom lower, and which the energy above the hull doesn't count."]}, "run_times": {"this_property": ["r²SCAN single point with electric field gradients (25 atoms, 80 k-points): 75 s on 16 vCPUs (Intel Xeon).", "r²SCAN single point (25 atoms, 80 k-points): 73 s on 16 vCPUs (Intel Xeon).", "Together these used 39 vCPU-minutes."]}}